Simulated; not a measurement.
{"formula": "Pt2NiGe", "space_group": "I4/mcm", "property": "orbital make-up of the electronic states", "method": {"name": "r²SCAN, with Löwdin's projections of the states", "program": "our DFT code", "known_error": "In our tests on 61 crystals, our DFT code and VASP agreed within 0.05 eV on a centre and 1 point on a share nine times in ten, but another choice of orbitals often changes a share by 10 to 60% of itself, and typically moves a centre by 0.1 eV, or by 0.3 for an early metal's d and 0.7 for a metal's p."}, "notes": ["Our DFT code projects the states on free atoms' orbitals, made orthogonal by Löwdin's method, and our own script averages over energy, so counts and shares are approximate.", "A shell's centre is the mean energy of the middle 80% of its filled states, over all its element's atoms, and its marks are the means around their 10% and 90% points. Its count includes its share of the bonds, so a formally empty shell has one too.", "Energies are from the Fermi level, and states are counted down to −12 eV, or −17 for Ge 4s and Ge 4p. A shell may have gaps between its marks, so its centre is a mean and needn't be a level. Weight in a distant band can pull a mark far out, and the centre too.", "Densities of states are of both spins, and are converged to about 5%, except beside narrow peaks and in dips. Those at the Fermi level are averaged over about 0.1 eV, so beside a steep edge they take in its tail.", "The rest of the states lies in shells that aren't named, such as most elements' outer s, or in no orbital, as between the atoms. Most metals' empty p shells aren't projected on, so their neighbours' counts and shares take in part of that weight.", "These states are calculated without spin–orbit coupling, which would split Pt 5d."], "caution": "The crystal's structure or ground state is in some doubt; see the notes after the results.", "values": {"filled_shells": {"Pt 5d": {"electrons_per_atom": 9.0, "centre_eV": -3.98, "lower_mark_eV": -6.4, "upper_mark_eV": -1.4}, "Ni 3d": {"electrons_per_atom": 8.9, "centre_eV": -1.62, "lower_mark_eV": -3.9, "upper_mark_eV": -0.6}, "Ge 4s": {"electrons_per_atom": 1.5, "centre_eV": -9.64, "lower_mark_eV": -11.9, "upper_mark_eV": -1.8}, "Ge 4p": {"electrons_per_atom": 2.7, "centre_eV": -5.5, "lower_mark_eV": -7.8, "upper_mark_eV": -2.1}}, "states_at_the_fermi_level_per_eV_per_atom": 0.2, "mean_states_per_eV_per_atom_in_ranges_from_the_fermi_level": {"−1.5 to 0 eV": 1.27, "−0.3 to 0 eV": 0.53, "0 to 0.3 eV": 0.19, "0 to 1.5 eV": 0.47}, "shares_at_the_fermi_level_percent": {"Ni 3d": 46, "Pt 5d": 45, "Ge 4p": 6, "Ge 4s": 1, "the rest": 2}, "states_at_the_fermi_level_per_eV_per_atom_of_its_element": {"Pt 5d": 0.18, "Ni 3d": 0.38, "Ge 4s": 0.005, "Ge 4p": 0.05}}, "structure": {"cell": {"a": 5.477, "c": 7.443}, "sites": [["Pt", "8h", 0.2238, 0.7238, 0], ["Ni", "4a", 0, 0, 0.25], ["Ge", "4b", 0, 0.5, 0.25]], "relaxed_in": "r²SCAN", "starting_structure": "a calculated one from the Open Quantum Materials Database"}, "ground_state": {"method": "r²SCAN", "program": "our DFT code", "energy_above_hull_meV_per_atom": 54, "magnetic_order": "antiferromagnetic"}, "notes_on_the_results": {"notes": ["Within 1.5 eV of the Fermi level the density of states, per eV and atom and averaged over about 0.1 eV, is highest (2.27) at −1.15 eV. It stays above half of that from −1.88 to −0.83 eV. Within 1.5 eV of the Fermi level it is lowest (0.17) at +0.10 eV.", "The remaining notes are on the crystal's structure and ground state.", "Another structure of this formula, one from the Materials Project in space group Fmmm, lies 38 meV per atom below the crystal.", "Only some starts reach its moments, and DFT often gives such a metal moments that the real one lacks, so this one's may not be real."]}, "run_times": {"this_property": ["Our DFT code, r²SCAN single point with density of states (8 atoms, 9×9×9 k-mesh, 17×17×17 k-mesh for the density of states, spin-polarised): 81 s on 16 vCPUs (AMD EPYC)."]}}